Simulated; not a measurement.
{"formula": "Ti3Ga2Al3", "space_group": "Pmmm", "property": "relaxed structure and formation energy", "method": {"name": "r²SCAN", "program": "dft", "known_error": "On alloys and other crystals with few anions or none in our tests, it missed measured formation enthalpies by 0.05 eV per atom and volumes by 1.5% on average. Its competing phases and elements may have used any of our builds. Put on one zero, their energies agreed within 0.13 meV per atom in nine of ten, but about one magnetic run in fifty ended in another state."}, "notes": ["A learned potential took the relaxation's first steps, and DFT finished it. No distortion of lower symmetry was looked for, except any that an order of spins or orbitals brings, so the crystal may be unstable against one.", "The hull is built from a list of measured and predicted phases of these elements, in the same method. Most of those were relaxed by a learned potential and then loosely by DFT, which in a few left the potential's cell as it was.", "In our tests the cohesive energies of 22 transition metals missed by 0.4 eV per atom on average, and a compound carries its elements' errors in proportion.", "The states at the Fermi level are averaged over about 0.1 eV.", "A label such as Ti1 counts that element's sites, in the structure's order.", "The formation energy is relative to ω-Ti (lower in r²SCAN than its usual form), α-Ga and fcc Al.", "Our list of phases has no other structure of this formula, so none was compared."], "values": {"formation_energy_eV_per_atom": -0.47, "energy_above_hull_meV_per_atom": 20, "cohesive_energy_eV_per_atom": 4.28, "band_gap_eV": 0.0, "states_at_fermi_level_per_eV_per_atom": 0.45, "unenhanced_sommerfeld_coefficient_mJ_per_K2_per_mol_of_atoms": 1.07, "density_g_per_cm3": 4.85, "volume_Å3_per_atom": 15.56, "magnetic_order": "none", "dimensions_of_bonding": 3, "is_polar": false, "nearest_neighbours_Å": {"Ti–Al": 2.7, "Ga–Al": 2.73, "Ti–Ga": 2.78}, "neighbours": {"Ti1": "4 Ga at 2.78 Å, 4 Al at 2.79 Å and 4 Ti at 2.88 Å [cuboctahedron]", "Ti2": "6 Al (2 at 2.70, 2 at 2.75 and 2 at 2.92 Å), 4 Ga at 2.79 Å and 2 Ti at 2.88 Å [cuboctahedron]", "Ga": "6 Al (2 at 2.73, 2 at 2.85 and 2 at 2.89 Å) and 6 Ti (2 at 2.78 and 4 at 2.79 Å) [cuboctahedron]", "Al1": "4 Ti at 2.70 Å, 4 Al at 2.79 Å and 4 Ga at 2.89 Å [cuboctahedron]", "Al2": "4 Ga at 2.73 Å and 8 Ti (4 at 2.79 and 4 at 2.92 Å) [cuboctahedron]", "Al3": "4 Ti at 2.75 Å, 4 Al at 2.79 Å and 4 Ga at 2.85 Å [cuboctahedron]"}, "shortest_distances_of_other_pairs_Å": {"Ga–Ga": 3.85}, "lowest_mixture_of_other_formulas": [{"formula": "TiAl2", "space_group": "I4_1/amd", "share_of_atoms": 0.5, "formation_energy_eV_per_atom": -0.471, "structure_is_from": "the Materials Project"}, {"formula": "Ti4Ga5Al", "space_group": "P4/m", "share_of_atoms": 0.417, "formation_energy_eV_per_atom": -0.505, "structure_is_from": "OQMD"}, {"formula": "TiGa", "space_group": "P4/mmm", "share_of_atoms": 0.083, "formation_energy_eV_per_atom": -0.527, "structure_is_from": "the Materials Project"}], "energy_above_that_mixture_meV_per_atom": 20}, "structure": {"cell": {"a": 3.878, "b": 4.006, "c": 8.016}, "sites": [["Ti", "1a", 0, 0, 0], ["Ti", "2s", 0.5, 0, 0.2652], ["Ga", "2r", 0, 0.5, 0.2399], ["Al", "1c", 0, 0, 0.5], ["Al", "1f", 0.5, 0.5, 0], ["Al", "1h", 0.5, 0.5, 0.5]], "relaxed_in": "r²SCAN", "before_relaxation": {"source": "a calculated one from the Alexandria database", "space_group": "Pmmm", "cell": {"a": 3.908, "b": 4.013, "c": 8.07}, "sites": [["Ti", "1a", 0, 0, 0], ["Ti", "2s", 0.5, 0, 0.2649], ["Ga", "2r", 0, 0.5, 0.2393], ["Al", "1c", 0, 0, 0.5], ["Al", "1f", 0.5, 0.5, 0], ["Al", "1h", 0.5, 0.5, 0.5]]}}, "notes_on_the_results": {"notes": ["The relaxed crystal is itself among the listed phases, one from Alexandria.", "No lower state came from starting with parallel or opposed spins. The first, coarse run had moments, which died in the relaxation."]}, "run_times": {"relaxation_and_ground_state": ["The learned potential PET-MAD, first guess at the structure, which DFT may not use (8 atoms): 10 s on 4 vCPUs (Intel Xeon).", "r²SCAN single point, 10 runs: from 4 s (8 atoms, 252 k-points, light settings) to 31 s (16 atoms, 140 k-points, spin-polarised, light settings) on 4 vCPUs, summing to 2.2 min.", "r²SCAN single point, 4 runs (16 atoms, spin-polarised, light settings): from 10 s (144 k-points) to 15 s (126 k-points) on 16 vCPUs (AMD EPYC), summing to 46 s.", "r²SCAN relaxation (8 atoms, 294 k-points, spin-polarised, 5 steps): 18 s on 16 vCPUs (Intel Xeon).", "r²SCAN relaxation, 2 runs (8 atoms): 14 s (700 k-points, 4 steps) and 38 s (294 k-points, spin-polarised, 5 steps) on 4 vCPUs.", "r²SCAN single point with band energies (8 atoms, 392 k-points, bands at 296 k-points): 21 s on 4 vCPUs (Intel Xeon 6975P-C).", "Together these used 31 vCPU-minutes."]}}